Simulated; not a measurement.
{"formula": "CsLiGd2S4", "space_group": "Cmcm", "property": "Mössbauer parameters", "of": {"nucleus": "155Gd"}, "method": {"name": "r²SCAN+rVV10", "program": "dft", "known_error": "In our tests its isomer shifts missed 17 measured ones by 0.02 mm/s on average, of a range of 0.7."}, "notes": ["The parameters are for atoms at rest. Velocities are for the γ ray of 86.5 keV. The coupling is eQVzz, for the ground level's tabulated quadrupole moment Q of +1270 mb (Stone, IAEA, INDC(NDS)-0833, 2021).", "The isomer shift is against a source in SmPd₃, from the density at the nucleus by a straight line that is fitted to the measured shifts of 17 sites. Thirteen of those sites are in closely related silicides, and none is in an oxide. In our tests on three metals, Vzz was 0.4 to 1.6 times the measured one.", "Spin–orbit coupling is left out, which can move the gradients at and beside Gd. In our tests it moved some heavy elements' by next to nothing, and Bi's in Bi₂Se₃ by over half.", "The gradients are those of the magnetic state, whose order, uneven filling of the orbitals or slight distortion can give a site a gradient or an asymmetry that the structure's symmetry forbids.", "The remaining notes are on the crystal's structure and ground state.", "The gap in r²SCAN+rVV10 is typically 20 to 30% too narrow, by our tests.", "r²SCAN+rVV10 can choose the wrong magnetic order, or give one to a crystal that really has none."], "values": {"sites": {"Gd": {"isomer_shift_mm_per_s": 0.52, "quadrupole_coupling_mm_per_s": 1.75, "Vzz_1e21_V_per_m2": 3.99, "asymmetry": 0.64, "Vzz_axis": "at 48° to its shortest bond (to S)"}}}, "structure": {"cell": {"a": 4.089, "b": 13.88, "c": 14.122}, "sites": [["Cs", "4c", 0, 0.1046, 0.25], ["Li", "4c", 0, 0.8254, 0.25], ["Gd", "8f", 0, 0.3658, 0.0595], ["S", "4a", 0, 0, 0], ["S", "4c", 0, 0.4104, 0.25], ["S", "8f", 0, 0.258, 0.6035]], "relaxed_in": "r²SCAN+rVV10", "starting_structure": "a guess, made by putting other elements into another crystal's structure, and relaxing or resizing it with learned potentials"}, "ground_state": {"method": "r²SCAN+rVV10", "program": "dft", "energy_above_hull_meV_per_atom": 0, "magnetic_order": "antiferromagnetic"}, "notes_on_the_results": {"notes": ["No hyperfine field is given, since in our tests at Eu and Gd its contact part was 3 to 8 times the whole measured field."]}, "run_times": {"this_property": ["r²SCAN+rVV10 single point with electric field gradients (16 atoms, 96 k-points, spin-polarised): 49 s on 16 vCPUs (AMD EPYC)."]}}